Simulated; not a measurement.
{"formula": "BaCuF4", "space_group": "I4/mcm", "property": "magnetic ground state among collinear orders", "method": {"name": "r²SCAN", "program": "dft", "known_error": "On insulators without a U in our tests, it told rightly whether a magnet has a net moment or is an antiferromagnet in 124 of 135, missed measured ordered moments by 0.4 μB on average, and gave an order to 9 of 22 that really have none. Its competing phases and elements may have used any of our builds. Put on one zero, their energies agreed within 0.13 meV per atom in nine of ten, but about one magnetic run in fifty ended in another state."}, "notes": ["The moments are spins alone, and a site's is that within a sphere whose radius is about 0.4 of its atom's shortest bond."], "caution": "Some of these results are doubtful; see the notes after them.", "structure": {"cell": {"a": 5.991, "c": 10.936}, "sites": [["Ba", "4a", 0, 0, 0.25], ["Cu", "4d", 0, 0.5, 0], ["F", "16l", 0.1594, 0.6594, 0.1202]], "relaxed_in": "r²SCAN", "starting_structure": "a calculated one from the Alexandria database"}, "values": {"magnetic_order": "antiferromagnetic", "kind_of_order_is_decided_in_this_method": true, "net_moment_μB_per_formula_unit": 0.0, "site_moments_μB": {"Cu": [0.76, -0.76], "F": [0.06, -0.06]}, "list_of_orders": [{"order": "the ground state's order (spins opposed in none of the Cu–Cu pairs at 4.24 Å and all at 5.47 Å)", "energy_meV_per_magnetic_atom": -0.7}, {"order": "spins opposed in all of the Cu–Cu pairs at 4.24 Å and none at 5.47 Å", "energy_meV_per_magnetic_atom": -0.6}, {"order": "spins opposed in half of the Cu–Cu pairs at 4.24 Å and all at 5.47 Å", "energy_meV_per_magnetic_atom": -0.5}, {"order": "spins opposed in half of the Cu–Cu pairs at 4.24 Å and none at 5.47 Å", "energy_meV_per_magnetic_atom": -0.5}, {"order": "parallel spins", "energy_meV_per_magnetic_atom": 0}]}, "ground_state": {"method": "r²SCAN", "program": "dft", "energy_above_hull_meV_per_atom": 20}, "notes_on_the_results": {"notes": ["By their coarse meshes of k-points, the list's energies can be several meV off.", "The lowest orders that were compared lie within 1 meV per magnetic atom of each other, so in this method the crystal would order only below about 10 K, if at all, unless other pairs of spins couple more strongly.", "Another structure of this formula, a measured one (COD 1534092) in space group Cmc2_1, lies 20 meV per atom below the crystal.", "Spins are parallel out to 4.24 Å, and opposed in all of the Cu–Cu pairs at 5.47 Å and in none at 5.99 Å. The spins form alternating (001) layers, 5.5 Å apart.", "This is the lowest state found from eight collinear starts. The list's distances and energies, per Cu, are from rougher runs with fewer k-points, on the structure relaxed from parallel spins. With the full k-points, and relaxed only where that promised a gain, this state lies 0.7 meV per Cu below parallel spins. Relaxing this order promised next to no gain, so its structure is the one to which the parallel start relaxed. The list leaves out further states, from −0.4 up.", "Without a U, the gap in r²SCAN of a compound with moments on an open d shell can be several times too narrow."]}}